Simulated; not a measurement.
{"formula": "ZnIn4P4S", "space_group": "R3m", "property": "refractive index and optical absorption", "method": {"name": "r²SCAN+rVV10 by independent particles, moved to HSE06's gap, without excitons, local fields, phonons or spin–orbit coupling", "program": "dft", "known_error": "In our tests on 54 crystals with direct gaps over 1.2 eV, it missed the refractive index measured below the gap by 3% on average, while Abbe numbers were about a quarter too high, and absorption near the edge was often only half the measured."}, "notes": ["The onsets share the error of HSE06's gap. In our tests on 150 semiconductors to which it gave 1 to 4 eV, HSE06 missed the measured gap by 0.3 eV on average, and was up to about 1 eV too narrow in ionic ones."], "caution": "Some of these results are doubtful; see the notes after them.", "structure": {"cell": {"a": 4.113, "c": 50.026}, "sites": [["Zn", "3a", 0, 0, 0], ["In", "3a", 0, 0, 0.2001], ["In", "3a", 0, 0, 0.3966], ["In", "3a", 0, 0, 0.6015], ["In", "3a", 0, 0, 0.7983], ["P", "3a", 0, 0, 0.0461], ["P", "3a", 0, 0, 0.2513], ["P", "3a", 0, 0, 0.4478], ["P", "3a", 0, 0, 0.8495], ["S", "3a", 0, 0, 0.6516]], "relaxed_in": "r²SCAN+rVV10", "starting_structure": "a calculated one, made by putting other elements into a structure from the Materials Project or the Crystallography Open Database and relaxing it with the learned potential PET-OMat"}, "values": {"refractive_index_at_long_wavelengths": 2.88, "electronic_permittivity": 8.31, "refractive_index_at_589_nm": 3.21, "refractive_index_at_589_nm_by_polarisation": {"across c": 3.19, "along c": 3.25}, "birefringence_at_long_wavelengths": 0.009, "birefringence_at_589_nm": 0.067, "abbe_number": null, "onset_of_direct_absorption_at_1_per_μm_eV": 1.51, "onset_above_band_gap_eV": 0.13, "onset_of_direct_absorption_at_10_per_μm_eV": 2.81, "direct_absorption_at_589_nm_per_μm": 3.7, "efficiency_of_an_ideal_solar_cell_0.5_μm_thick_by_direct_absorption_percent": 28.1}, "ground_state": {"method": "r²SCAN+rVV10", "program": "dft", "energy_above_hull_meV_per_atom": 38, "magnetic_order": "none"}, "notes_on_the_results": {"notes": ["Every transition is moved up by 0.39 eV, which makes the least direct gap 1.38 eV, as in HSE06. That is also its band gap.", "The transition across r²SCAN+rVV10's least direct gap, at Γ, is allowed: its Kane energy 2|p|²/m is 4.37 eV, as a mean over polarisations (6.6 across c and 0.00 along c). That is summed over the 2 transitions within about 0.03 eV of the lowest.", "Some polarisation reaches 1 per μm at 1.43 eV, and at 1.73 eV all of them do, a spread of 0.30 eV. By axis, it is first reached at 1.43 eV across c and 1.73 eV along c.", "Up to 8 eV, the mean ε₂, smoothed, has a peak of 18 at 5.0 eV.", "Light of 589 nm lies above the direct gap, so the index there is the real part of a complex one, which we haven't tested and which can change fast with the wavelength. The mean index rises by 0.2033 from 656 to 486 nm, for an Abbe number of 10.9, which doesn't count, since the crystal absorbs at or near those wavelengths.", "Sunlight (AM1.5G) offers 33.8 mA/cm² above the band gap of 1.38 eV, of which a film 500 nm thick on a mirror, with no reflection at its front, absorbs 28.4. With only the radiative loss of a perfect absorber with that gap, a film's efficiency would be 28.1%.", "The remaining notes are on the crystal's structure and ground state.", "At its size, the gap in r²SCAN+rVV10 is typically 20 to 40% too narrow, by our tests, and can be under half the real one."]}, "run_times": {"this_property": ["HSE06 single point with band energies (10 atoms, 100 k-points, bands at 1 k-point): 37 s on 16 vCPUs (AMD EPYC).", "r²SCAN+rVV10 single point with independent-particle optics, 2 runs (10 atoms, 169 k-points): 42 s (1 k-point for the optics, 16 empty bands) and 3.2 min (46 empty bands) on 4 vCPUs (AMD EPYC).", "Together these used 25 vCPU-minutes."]}}